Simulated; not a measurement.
{"formula": "LaCo2Si2", "space_group": "P4/nmm", "property": "magnetic ground state among collinear orders", "method": {"name": "r²SCAN", "program": "dft", "known_error": "On metals of V to Ni other than oxides and halides in our tests, it told rightly whether a magnet has a net moment or is an antiferromagnet in 82 of 96, made strong magnets' net moments 14% too large on average, and gave moments to 13 of 22 that have no magnetic order. Its competing phases and elements may have used any of our builds. Put on one zero, their energies agreed within 0.13 meV per atom in nine of ten, but about one magnetic run in fifty ended in another state."}, "notes": ["The moments are spins alone, and a site's is that within a sphere whose radius is about 0.4 of its atom's shortest bond.", "A label such as Co2 counts that element's sites, in the structure's order.", "r²SCAN puts the magnetic metals Cr, Fe and Co too low in energy beside many of their compounds, so one that has been made can seem unstable, most of all where that element is among its competing phases.", "Plain r²SCAN's moments in the antiferromagnetic metals that we tested were about right where the measured ones are large, but 1 to 2 μB too high where those are about 2 μB or less. Plain r²SCAN also gives moments, small or large, to many metals that have no magnetic order."], "caution": "Some of these results are doubtful; see the notes after them.", "structure": {"origin_choice": 2, "cell": {"a": 4.008, "c": 9.828}, "sites": [["La", "2c", 0.25, 0.25, 0.2547], ["Co", "2a", 0.75, 0.25, 0], ["Co", "2c", 0.25, 0.25, 0.626], ["Si", "2b", 0.75, 0.25, 0.5], ["Si", "2c", 0.25, 0.25, 0.8811]], "relaxed_in": "r²SCAN", "starting_structure": "a calculated one from the Alexandria database"}, "values": {"magnetic_order": "antiferromagnetic", "kind_of_order_is_decided_in_this_method": true, "net_moment_μB_per_formula_unit": 0.0, "site_moments_μB": {"Co2": [0.75, -0.75]}, "list_of_orders": [{"order": "the ground state's order (spins opposed in half of the Co2–Co2 pairs at 3.75 Å)", "energy_meV_per_magnetic_atom": -7.5}, {"order": "no moments", "energy_meV_per_magnetic_atom": 0}, {"order": "spins opposed in half of the Co1–Co1 pairs at 2.83 Å", "energy_meV_per_magnetic_atom": 1.4}]}, "ground_state": {"method": "r²SCAN", "program": "dft", "energy_above_hull_meV_per_atom": 94}, "notes_on_the_results": {"notes": ["By their coarse meshes of k-points, the list's energies can be several meV off.", "The crystal lies 94 meV per atom above another structure of this formula, a measured one (COD 1521864) in space group I4/mmm.", "Spins are opposed in half of the Co2–Co2 pairs at 3.76 Å and in all at 4.01 Å. The spins form alternating (110) layers, 2.8 Å apart. DFT often gives a metal weak moments that the real one lacks, so this one's may not be real.", "This is the lowest state found from 11 collinear starts. The list's distances and energies, per magnetic atom, are from rougher runs with fewer k-points, on the structure relaxed from parallel spins. With the full k-points, and relaxed only where that promised a gain, this state lies 14.3 meV per magnetic atom below parallel spins. The list leaves out further states, from +1.7 up. The atoms that count as magnetic here are half of the Co.", "In its magnetic order, a distortion strains the crystal by up to 0.6%, which is averaged out in the structure that is given."]}}